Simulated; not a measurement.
{"formula": "CdZnSe2", "space_group": "Pmn2_1", "property": "point defect", "of": {"defect": "Cd on Zn's site"}, "method": {"name": "HSE06 supercell at one k-point, with the atoms held where r²SCAN+rVV10 left them after a search in PBEsol, and corrected for its size", "program": "VASP 6.6.1, with our DFT code for the band gap and the permittivities, and pydefect 0.10.1 for the correction", "known_error": "This sort of defect wasn't checked systematically, but donors' levels deeper than 0.1 eV were 0.3 eV from measured ones on average, and anion vacancies' 0.5 eV."}, "notes": ["Charges from +2 to −2 were calculated, in a supercell of 48 atoms whose images lie 9.9 Å apart. There, at one mean-value k-point, away from Γ, VASP relaxed 15 defect structures with PBEsol, and then, with r²SCAN+rVV10, the best at each charge that the defect held. A relaxation stops, often at its first step in the second functional, once it is predicted to gain under 4 meV more in the first or 8 meV in the second, and that gain is counted. One that runs out of steps may have up to 50 meV left. The size correction (after Kumagai and Oba) uses a static permittivity of 9.4 to 9.8 by axis.", "VASP then ran HSE06 on one of the defect's structures and on the perfect cell, with the atoms held. Those are the states that were stable in r²SCAN or might become so, and the hybrid hasn't tested any other charge. The valence-band top is the perfect cell's highest level, moved by r²SCAN's step from its k-point to the true top, and the gap of 1.8 eV is HSE06's by our DFT code.", "An electron that might trap itself beside it wasn't sought. Only the nearest neighbours are listed, so longer bonds may be left out.", "The remaining notes are on the crystal's structure and ground state.", "The gap in r²SCAN+rVV10 is typically 20 to 30% too narrow, by our tests."], "structure": {"cell": {"a": 4.119, "b": 7.26, "c": 6.751}, "sites": [["Cd", "2a", 0, 0.0935, 0], ["Zn", "2a", 0, 0.4228, 0.4973], ["Se", "2a", 0, 0.1042, 0.6106], ["Se", "2a", 0, 0.4351, 0.1325]], "relaxed_in": "r²SCAN+rVV10", "starting_structure": "a calculated one from the Alexandria database"}, "values": {"host_band_gap_eV": 1.85, "stable_charges": [0], "transition_levels": []}, "ground_state": {"method": "r²SCAN+rVV10", "program": "our DFT code", "energy_above_hull_meV_per_atom": 17, "magnetic_order": "none"}, "notes_on_the_results": {"notes": ["The defect is neutral at every Fermi level, with no level found in the gap. No positive state was found to be stable in the gap. No negative state was found to be stable in the gap.", "Counting from the valence-band top, the study from r²SCAN+rVV10's energies, in the same gap, has no level in the gap.", "At a charge of 0, it has 4 Se at 2.60 to 2.63 Å, where Zn had 4 Se at 2.44 to 2.48 Å.", "The remaining notes are on the crystal's structure and ground state.", "Another structure of this formula, one built by analogy in space group I-42d, lies 13 meV per atom below the crystal."]}, "run_times": {"this_property": ["Our DFT code, r²SCAN single point, 2 runs (8 atoms): 6 s (54 k-points) and 13 s (180 k-points) on 4 vCPUs (AMD EPYC).", "Our DFT code, r²SCAN single point with band energies, 3 runs (8 atoms): from 7 s (54 k-points, bands at 4 k-points) to 16 s (108 k-points, bands at 4 k-points) on 4 vCPUs (AMD EPYC), summing to 36 s.", "Our DFT code, HSE06 single point (8 atoms, 108 k-points): 83 s on 16 vCPUs (AMD EPYC).", "Our DFT code, r²SCAN DFPT Γ-point phonons, permittivity and Born charges with their ground state (8 atoms, 128 k-points, further k-points of its own for the field's response): 2.5 min on 16 vCPUs (AMD EPYC).", "pydefect, finite-size charge corrections, 12 runs: 2 s each on 4 vCPUs (AMD EPYC), summing to 24 s.", "Its runs, timed or not, include those on the perfect crystal, and the semilocal search for the defect's structures."]}}